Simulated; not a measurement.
{"formula": "CeYTe6", "space_group": "Amm2", "property": "magnetic ground state among collinear orders", "method": {"name": "r²SCAN+rVV10", "program": "dft", "known_error": "On compounds of Ce, Yb and the actinides in our tests, it told rightly whether a magnet has a net moment or is an antiferromagnet in 29 of 41, and gave moments to 30 of 43 that have no magnetic order. Its competing phases and elements may have used any of our builds. Put on one zero, their energies agreed within 0.13 meV per atom in nine of ten, but about one magnetic run in fifty ended in another state."}, "notes": ["The moments are spins alone, and a site's is that within a sphere whose radius is about 0.4 of its atom's shortest bond.", "A label such as Te5 counts that element's sites, in the structure's order.", "The values with spin–orbit coupling rest on a further run, with no atom moved and the spins started along c. All the others leave it out. A small change in Ce's spin doesn't show that the coupling matters little.", "The polarisation is averaged over about 0.1 eV.", "r²SCAN leaves the 4f electron of trivalent Ce at the Fermi level, which can make an insulator a metal. A partly filled 4f shell has several states in r²SCAN, and a calculation can end in one that is up to 0.1 eV per atom above the lowest.", "r²SCAN+rVV10 can give a metal moments that are too large, or that the real one lacks, and can choose the wrong order.", "The moment on Ce is the spin alone, without the orbital moment, which opposes the spin and is usually larger."], "caution": "Some of these results are doubtful; see the notes after them.", "structure": {"cell": {"a": 4.378, "b": 4.336, "c": 25.846}, "sites": [["Ce", "2a", 0, 0, 0], ["Y", "2b", 0.5, 0, 0.3385], ["Te", "2a", 0, 0, 0.2422], ["Te", "2a", 0, 0, 0.5981], ["Te", "2a", 0, 0, 0.8735], ["Te", "2b", 0.5, 0, 0.0981], ["Te", "2b", 0.5, 0, 0.4632], ["Te", "2b", 0.5, 0, 0.7426]], "relaxed_in": "r²SCAN+rVV10", "starting_structure": "a calculated one from the Alexandria database"}, "values": {"magnetic_order": "ferromagnetic", "kind_of_order_is_decided_in_this_method": false, "net_moment_μB_per_formula_unit": 0.8, "magnetisation_T": 0.038, "site_moments_μB": {"Ce": 0.89, "Te5": -0.03}, "spin_polarisation_at_fermi_level_percent": 42, "with_spin_orbit": {"sizes_of_spin_moments_μB": {"Ce": 0.9}, "net_spin_moment_μB_per_formula_unit": 0.88}, "without_it_on_the_same_k_points": {"sizes_of_spin_moments_μB": {"Ce": 0.92}, "net_spin_moment_μB_per_formula_unit": 0.91}, "list_of_orders": [{"order": "parallel spins", "energy_meV_per_magnetic_atom": 0}, {"order": "spins opposed in none of the Ce–Ce pairs at 4.35 Å, none at 6.15 Å and all at 13.16 Å", "energy_meV_per_magnetic_atom": 0.1}, {"order": "spins opposed in half of the Ce–Ce pairs at 4.35 Å, all at 6.15 Å and half at 13.16 Å", "energy_meV_per_magnetic_atom": 0.4}, {"order": "spins opposed in half of the Ce–Ce pairs at 4.35 Å, all at 6.15 Å and none at 13.16 Å", "energy_meV_per_magnetic_atom": 1.2}]}, "ground_state": {"method": "r²SCAN+rVV10", "program": "dft", "energy_above_hull_meV_per_atom": 4}, "notes_on_the_results": {"notes": ["By their coarse meshes of k-points, the list's energies can be several meV off.", "The magnetic order is undecided, since the lowest states are too close to rank with confidence. One of them has opposed spins and no net moment, and the values are for another. The pairs that Te bridges at over 140° are Ce–Te–Ce at 6.16 Å (146°).", "No state is clearly lower than this one, of those found from seven collinear starts. The list's distances and energies, per Ce, are from rougher runs with fewer k-points, on the structure relaxed from parallel spins. With the two compared states relaxed and with the full k-points, the best other state lies 0.2 meV per Ce lower. That is so slight that parallel spins are shown by convention. The list leaves out further states, from +1.2 up."]}}